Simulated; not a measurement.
{"formula": "BaLa2ZnS5", "space_group": "I4/mcm", "property": "effective masses", "method": {"name": "r²SCAN without spin–orbit coupling or phonons, as the bare bands' conductivity masses, averaged over each edge's carriers at 300 K", "program": "The DFT code and BoltzTraP2 26.3.1", "known_error": "In our tests against HSE06 with spin–orbit coupling, r²SCAN's mean masses were 8% off for the electrons of 12 semiconductors and 13% off for the holes of nine, which were mostly too light."}, "notes": ["A carrier's mass is the harmonic mean over directions.", "The distance to the next band is the least at one k-point, among the states within 0.1 eV of the edge.", "Coordinates of k are in the reciprocal axes of the conventional cell.", "The remaining notes are on the crystal's structure and ground state.", "The gap in r²SCAN is typically 20 to 30% too narrow, by our tests."], "values": {"electron_mass_mₑ": 0.58, "electron_masses_by_direction_mₑ": {"in the ab plane": 0.47, "along c": 1.1}, "electron_density_of_states_mass_mₑ": 0.6, "effective_density_of_conduction_states_at_300_K_per_cm3": 1.2e+19, "conduction_bottom_at": "zone-boundary point k = (0, 0, 1)", "distance_to_the_next_conduction_band_eV": 0.82, "hole_mass_mₑ": 0.84, "hole_masses_by_direction_mₑ": {"in the ab plane": 0.87, "along c": 0.8}, "hole_density_of_states_mass_mₑ": 1.0, "effective_density_of_valence_states_at_300_K_per_cm3": 2.6e+19, "valence_top_at": "zone-boundary point k = (0, 0, 1)", "distance_to_the_next_valence_band_eV": 0.0}, "structure": {"cell": {"a": 8.008, "c": 13.677}, "sites": [["Ba", "4a", 0, 0, 0.25], ["La", "8h", 0.1633, 0.6633, 0], ["Zn", "4b", 0, 0.5, 0.25], ["S", "4c", 0, 0, 0], ["S", "16l", 0.1495, 0.6495, 0.3633]], "relaxed_in": "r²SCAN", "starting_structure": "a measured one from the Crystallography Open Database"}, "ground_state": {"method": "r²SCAN", "program": "dft", "energy_above_hull_meV_per_atom": 0, "magnetic_order": "none"}, "run_times": {"this_property": ["r²SCAN single point with band energies (18 atoms, 3×3×3 k-mesh, bands at 18 k-points): 10 s on 4 vCPUs (AMD EPYC).", "r²SCAN single point with band energies, 5 runs (18 atoms, 3×3×3 k-mesh): from 18 s (bands at 67 k-points) to 80 s (bands at 320 k-points) on 16 vCPUs (AMD EPYC), summing to 3.0 min.", "BoltzTraP2, band interpolation and Boltzmann transport (18 atoms, 5 bands, 342 irreducible k-points): 6 s on 4 vCPUs (Intel Xeon).", "Together these used 50 vCPU-minutes."]}}